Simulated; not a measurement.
{"formula": "Ga7Se10", "space_group": "R32", "property": "point defect", "of": {"defect": "Se vacancy", "site": ["Se", "9d", 0.5861, 0, 0]}, "method": {"name": "r²SCAN+rVV10 supercell at one k-point, searched from several starting structures in PBEsol, corrected for its size, and set against HSE06's band edges", "program": "VASP 6.6.1, with our DFT code for the band edges and the permittivity, and pydefect 0.10.1 for the correction", "known_error": "Seven anion vacancies' levels were 0.6 eV from measured ones on average; formation energies were 0.5 eV off for Schottky and Frenkel pairs, nearly all in halides, and a like calculation of neutral oxygen vacancies was 0.8 eV off."}, "notes": ["The remaining notes are on the crystal's structure and ground state.", "The gap in r²SCAN+rVV10 is typically 20 to 30% too narrow, by our tests."], "caution": "Some of these results are doubtful; see the notes after them.", "structure": {"cell": {"a": 13.298, "c": 16.694}, "sites": [["Ga", "6c", 0, 0, 0.0733], ["Ga", "18f", 0.0047, 0.4179, 0.7494], ["Ga", "18f", 0.0794, 0.1938, 0.2713], ["Se", "6c", 0, 0, 0.3306], ["Se", "9d", 0.5861, 0, 0], ["Se", "9e", 0.1749, 0, 0.5], ["Se", "18f", 0.0311, 0.465, 0.393], ["Se", "18f", 0.0557, 0.8648, 0.1311]], "relaxed_in": "r²SCAN+rVV10", "starting_structure": "a guess, made by putting other elements into another crystal's structure, and relaxing or resizing it with learned potentials"}, "values": {"host_band_gap_eV": 2.55, "stable_charges": [0, -1, -2], "further_charges_may_be_stable": true, "transition_levels": [{"charges": "0/-1", "above_valence_band_eV": 1.45, "below_conduction_band_eV": 1.11}, {"charges": "-1/-2", "above_valence_band_eV": 1.84, "below_conduction_band_eV": 0.71}], "formation_energy_with_fermi_level_at_valence_band_top_eV": {"0": 1.53, "-1": 2.98, "-2": 4.82}, "formation_energy_with_fermi_level_in_mid_gap_eV": 1.53, "growth_for_these_energies": {"favours_the_defect": "most", "chemical_potentials_from_elements_at_0_K_eV": {"Se": -0.77}, "in_equilibrium_with": ["solid GaSe from the Materials Project", "solid Ga₂Se₃ from the Materials Project"]}, "unpaired_electrons": {"0": 0, "-1": 1, "-2": 0}, "capture_of_a_carrier": {"charge_before": -1, "captures": "hole", "zero_phonon_line_eV": 1.45, "relaxation_energy_eV": 0.3, "mean_phonon_energy_meV": 21, "huang_rhys_factor": 14.0, "classical_barrier_to_nonradiative_capture_eV": 1.11, "emission_peak_if_radiative_eV": 1.15, "emission_width_at_300_K_eV": 0.3}}, "ground_state": {"method": "r²SCAN+rVV10", "program": "our DFT code", "energy_above_hull_meV_per_atom": 3, "magnetic_order": "none"}, "notes_on_the_results": {"notes": ["Charges from +2 to −2 were calculated, in a supercell of 68 atoms whose images lie 13.3 Å apart. There, at one mean-value k-point, away from Γ, VASP relaxed 19 defect structures with PBEsol, and then, with r²SCAN+rVV10, the best at each charge that the defect held. A relaxation stops, often at its first step in the second functional, once it is predicted to gain under 4 meV more in the first or 8 meV in the second, and that gain is counted. One that runs out of steps may have up to 50 meV left. The size correction (after Kumagai and Oba) uses a static permittivity of 9.0 to 11.2 by axis. Of three sites it is on the one that is lowest at a charge of 0, by 0.06 and 0.51 eV in PBEsol. Its other charges were started only there, and on another site its levels may differ. Of the five sites that Se has, only three were calculated.", "Aligned by the mean electrostatic potential, HSE06's valence-band top lies 0.31 eV below r²SCAN+rVV10's, and its conduction-band bottom 0.25 eV above r²SCAN+rVV10's, whose gap is 1.99 eV with the supercell's settings. Unless it is said below, a deep level stays put while those edges move, so its depth changes by that edge's shift.", "At a charge of 0, its 2 nearest Ga (at first 2.36 Å away) move about 0.35 Å inwards. At a charge of −1, with one unpaired electron and 49% of the atoms' spin on two Ga, its 2 nearest Ga (at first 2.36 Å away) move about 0.45 Å inwards. At a charge of +2, its 2 nearest Ga (at first 2.36 Å away) move about 0.9 Å outwards. At a charge of −2, its 2 nearest Ga (at first 2.36 Å away) move about 0.55 Å inwards.", "These energies put the crystal 3 meV per atom above its competing phases of other formulas, which is within the functional's error, so it is taken as level with them, which narrows the chemical potentials' range or fixes them.", "At a charge of −1 the defect can capture a hole from the valence-band top, which frees 1.45 eV. The atoms then move, by 3.8 amu^½ Å in mass-weighted distance, and give 0.30 eV to phonons, so the emission peaks at 1.15 eV. Of that relaxation, 0.08 eV is the correction for the cell's size, mostly for the ions' polarisation beyond it. The motion and its forces are only those within the cell. By the forces that set off that motion, the phonons' mean energy is 21 meV, and so the Huang–Rhys factor is 14. That makes the band 0.19 eV wide at half its height in the cold, and 0.30 eV at 300 K. The two states' parabolas cross 1.1 eV up, which is the classical barrier to capture without light. Any error in HSE06's gap passes into these energies. Stiff modes rule the phonons' mean energy, so the Huang–Rhys factor is a lower bound. The hole is taken from its band's edge, though by this method it first traps itself in this crystal, by 0.32 eV, which would lower the zero-phonon line by as much. In our tests in GaN, this method's emission peaks were 0.15 to 0.9 eV too low.", "At a charge of +2 at least one starting structure didn't settle, or rearranged the whole cell, and is left out.", "At a charge of +2, but for the move of the valence-band top to HSE06's, holes are bound hardly more deeply than in the perfect crystal, if at all, and may lie on the host. So that charge isn't counted. Whether a charge more positive than 0 is stable isn't known, since that turns on an energy that this method can't give.", "These numbers aren't settled, and are only for information. With the Fermi level at the valence-band top, the formation energy came out at 0.74 eV at a charge of +2 and 2.17 eV at +1. Counted from the valence-band top, the runs put the level (+2/0) at 0.40 eV.", "With the Fermi level less than 0.14 eV below the conduction-band bottom its energy is below zero, so it would form until it had pushed the Fermi level back.", "HSE06 often makes so wide a gap too narrow, by a few tenths of an eV or, in the widest, by over 2 eV, so levels may lie further from one edge or both than is given, and one just inside the true gap may be missed. The edges' error also passes into the formation energies of charged states, and of those with a shallow or localised carrier."]}, "run_times": {"this_property": ["Our DFT code, r²SCAN single point (34 atoms, 3×3×3 k-mesh): 56 s on 4 vCPUs (AMD EPYC).", "Our DFT code, r²SCAN single point (34 atoms, 54 k-points): 32 s on 16 vCPUs (AMD EPYC).", "Our DFT code, r²SCAN single point with band energies, 2 runs (34 atoms, 3×3×3 k-mesh): 30 s (bands at 11 k-points) and 41 s (bands at 25 k-points) on 16 vCPUs (AMD EPYC).", "Our DFT code, HSE06 single point with band energies (34 atoms, 2×2×2 k-mesh, bands at 3 k-points): 4.3 min on 32 vCPUs (AMD EPYC).", "Our DFT code, r²SCAN single point with band energies (34 atoms, 3×3×3 k-mesh, bands at 4 k-points): 23 s on 16 vCPUs (AMD EPYC).", "Our DFT code, r²SCAN DFPT Γ-point phonons, permittivity and Born charges with their ground state (34 atoms, 3×3×3 k-mesh, further k-points of its own for the field's response): 6.1 min on 16 vCPUs (AMD EPYC).", "pydefect, finite-size charge corrections, 19 runs: 2 to 3 s each on 4 vCPUs (AMD EPYC), summing to 45 s.", "Its runs, timed or not, include those on the perfect crystal, and any on an element, but not those behind its hull of competing phases."]}}